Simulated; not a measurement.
{"material": "amorphous Zr₀.₆Ta₀.₄O₂.₂ on Si", "family": "amorphous insulators on silicon, germanium and other cubic channels", "design": {"channel": "Si", "host": "Zr", "guest": "Ta", "share": 0.4, "nitrogen": 0}, "what": "one cell of amorphous Zr₀.₆Ta₀.₄O₂.₂", "formula": "Ta12Zr18O66", "method": "Quenched from the melt with the learned potential PET-MAD, which also gave the vibrations, and relaxed with its cell in r²SCAN (our DFT code). The gap with vibrations is from one snapshot, so its difference from the gap at rest is noisy. A gap is at Γ. It passes over one filled level for every 20 anions, and up to as many empty ones that are spread over fewer than ten atoms. The optical permittivity is from r²SCAN in VASP.", "check_against_measurements": {"summary": "This method failed its check, against internal photoemission from one group on 12 channels and photoemission from seven groups on silicon. Between channels, a change in the insulator's conduction edge over the channel's valence edge was 0.68 eV off (root mean square), where 0.5 was allowed and predicting no change gives 0.70. A change of insulator was 0.69 eV off for electrons, against 0.64, and 0.87 for holes, against 0.92. Without silica, both were about twice as far off as predicting no change. Against internal photoemission, the conduction edges of insulators other than silica lay 0.5 eV too low on silicon, on average, and 0.5 eV too high on germanium. Barriers for holes were 0.7 eV too high on average, and Al₂O₃'s and HfO₂'s on silicon 0.9 to 2.3 eV too high. Nine of the alloy channels weren't compared, SiGe among them. The channel's gap, which the barrier for electrons subtracts, is unchecked, as are the density, the permittivity and the bonds.", "properties": {}}, "caveats": ["By our own rule, a cell is partly crystallised if its cations' strongest Bragg peak is over half a perfect crystal's. Glassy ones have 0.15 to 0.4 of it, and some lie between.", "The hybrid's gaps of these glasses can miss those of real films by about 2 eV either way. Silica's is 9.9 eV against a measured 8.9 (Afanas'ev and Stesmans, 2000)."], "quench_ps": 14.1, "partly_crystallised": false, "density_g_cm3": 6.335, "optical_permittivity_zz": 4.527, "gap_ev": {"r2scan": 4.238, "hse06": 5.242, "dielectric_dependent_pbe0": 5.736, "dielectric_dependent_pbe0_with_vibrations": 5.431}, "cations": {"Ta": {"anions_around": 6.333, "median_bond_angstrom": 2.004}, "Zr": {"anions_around": 6.333, "median_bond_angstrom": 2.125}}, "largest_force_left_ev_angstrom": 0.052, "structure_from_learned_potential": {"lattice_angstrom": [[10.825, 0.0, 0.0], [0.0, 10.825, 0.0], [0.0, 0.0, 10.825]], "sites_fractional": [["Ta", 0.9536, 0.4118, 0.8178], ["O", 0.5859, 0.5664, 0.3141], ["O", 0.4037, 0.0196, 0.639], ["O", 0.9812, 0.3773, 0.9812], ["Ta", 0.7008, 0.3673, 0.6707], ["Zr", 0.962, 0.5299, 0.0853], ["Zr", 0.4122, 0.3595, 0.4235], ["Zr", 0.4893, 0.5939, 0.6855], ["O", 0.4537, 0.5959, 0.9062], ["O", 0.3554, 0.6682, 0.1259], ["O", 0.8265, 0.1366, 0.0404], ["Zr", 0.5343, 0.894, 0.6231], ["O", 0.8036, 0.4863, 0.3648], ["O", 0.7323, 0.2497, 0.5359], ["O", 0.8528, 0.0812, 0.4114], ["Zr", 0.6348, 0.1399, 0.3905], ["Zr", 0.6892, 0.4159, 0.2411], ["O", 0.6126, 0.9474, 0.7917], ["Ta", 0.8352, 0.6823, 0.7451], ["O", 0.9072, 0.9264, 0.1765], ["O", 0.6503, 0.696, 0.0259], ["O", 0.2295, 0.6686, 0.8391], ["O", 0.9202, 0.9585, 0.6179], ["O", 0.5475, 0.4206, 0.7652], ["O", 0.3199, 0.6075, 0.6216], ["Ta", 0.1675, 0.8156, 0.4059], ["O", 0.5013, 0.2168, 0.5209], ["O", 0.0063, 0.7579, 0.7272], ["Zr", 0.4433, 0.2223, 0.6956], ["Ta", 0.1663, 0.6673, 0.6758], ["Ta", 0.1607, 0.3273, 0.6349], ["O", 0.7621, 0.3997, 0.8495], ["O", 0.1231, 0.9905, 0.7718], ["O", 0.4638, 0.7764, 0.7572], ["Ta", 0.9687, 0.9274, 0.8045], ["Ta", 0.4178, 0.2768, 0.0379], ["O", 0.6583, 0.9816, 0.5135], ["Zr", 0.1437, 0.5205, 0.3584], ["O", 0.4387, 0.881, 0.9976], ["O", 0.8663, 0.0759, 0.8032], ["Zr", 0.8337, 0.8924, 0.4565], ["O", 0.2746, 0.2596, 0.3602], ["O", 0.0944, 0.3046, 0.7946], ["O", 0.4783, 0.0631, 0.312], ["O", 0.3445, 0.7942, 0.3891], ["O", 0.0365, 0.1508, 0.2245], ["Zr", 0.5145, 0.9991, 0.1465], ["O", 0.5606, 0.1532, 0.0327], ["O", 0.7713, 0.4886, 0.0889], ["O", 0.0014, 0.8672, 0.396], ["O", 0.101, 0.4002, 0.4885], ["O", 0.7647, 0.2412, 0.2637], ["Zr", 0.7013, 0.0917, 0.9014], ["O", 0.1174, 0.6478, 0.0448], ["Zr", 0.4428, 0.6835, 0.2866], ["Ta", 0.5618, 0.8092, 0.9086], ["O", 0.1127, 0.6548, 0.4923], ["O", 0.6676, 0.9317, 0.0163], ["O", 0.3378, 0.3736, 0.61], ["O", 0.8139, 0.8255, 0.8401], ["O", 0.5505, 0.8213, 0.2163], ["O", 0.393, 0.2443, 0.8795], ["O", 0.2969, 0.4218, 0.0295], ["O", 0.3324, 0.52, 0.35], ["O", 0.9141, 0.5827, 0.8734], ["Zr", 0.6391, 0.513, 0.9464], ["O", 0.5541, 0.7135, 0.5445], ["Ta", 0.2914, 0.5911, 0.9896], ["Ta", 0.8675, 0.1068, 0.2023], ["Zr", 0.7401, 0.8131, 0.1643], ["O", 0.801, 0.7457, 0.5802], ["Zr", 0.89, 0.1426, 0.5922], ["O", 0.8821, 0.3045, 0.6913], ["O", 0.082, 0.5061, 0.703], ["O", 0.1295, 0.7003, 0.2701], ["Zr", 0.7122, 0.6063, 0.4663], ["O", 0.0438, 0.4544, 0.2238], ["O", 0.66, 0.649, 0.7943], ["Zr", 0.2121, 0.0248, 0.6143], ["O", 0.5903, 0.4701, 0.5499], ["O", 0.2621, 0.1852, 0.6905], ["O", 0.5463, 0.4013, 0.0683], ["O", 0.206, 0.003, 0.4261], ["O", 0.9003, 0.7058, 0.135], ["O", 0.8003, 0.5221, 0.6425], ["Ta", 0.0522, 0.8122, 0.1266], ["O", 0.3339, 0.1476, 0.1263], ["O", 0.2015, 0.8328, 0.5946], ["Zr", 0.2097, 0.1103, 0.2704], ["O", 0.7559, 0.759, 0.346], ["O", 0.6327, 0.2011, 0.7585], ["O", 0.0311, 0.8816, 0.9686], ["O", 0.6999, 0.0101, 0.2394], ["O", 0.5453, 0.3072, 0.3071], ["O", 0.072, 0.1745, 0.5718], ["O", 0.1688, 0.9197, 0.2049]]}, "structure_after_r2scan": {"lattice_angstrom": [[10.664, 0.014, -0.142], [0.014, 11.091, 0.125], [-0.142, 0.125, 10.794]], "sites_fractional": [["Ta", 0.9557, 0.4278, 0.8037], ["O", 0.5922, 0.5484, 0.306], ["O", 0.3883, 0.9833, 0.6319], ["O", 0.0192, 0.3996, 0.9614], ["Ta", 0.6989, 0.3599, 0.6828], ["Zr", 0.9745, 0.53, 0.0805], ["Zr", 0.4316, 0.3578, 0.4431], ["Zr", 0.4975, 0.5908, 0.6865], ["O", 0.4662, 0.626, 0.8973], ["O", 0.36, 0.6565, 0.1372], ["O", 0.8339, 0.1346, 0.0561], ["Zr", 0.4809, 0.8561, 0.5434], ["O", 0.81, 0.4711, 0.3689], ["O", 0.7327, 0.2387, 0.5411], ["O", 0.8396, 0.0705, 0.4194], ["Zr", 0.6412, 0.1399, 0.3988], ["Zr", 0.6961, 0.4008, 0.2389], ["O", 0.5812, 0.9945, 0.8111], ["Ta", 0.8459, 0.6814, 0.7432], ["O", 0.8973, 0.9181, 0.1985], ["O", 0.6663, 0.7015, 0.0184], ["O", 0.2241, 0.6973, 0.8444], ["O", 0.8868, 0.9602, 0.6269], ["O", 0.5661, 0.4415, 0.7833], ["O", 0.3172, 0.6133, 0.6541], ["Ta", 0.1629, 0.8238, 0.4006], ["O", 0.5018, 0.1925, 0.5329], ["O", 0.0008, 0.7826, 0.7419], ["Zr", 0.468, 0.1332, 0.7111], ["Ta", 0.1585, 0.6858, 0.6788], ["Ta", 0.1822, 0.3147, 0.6035], ["O", 0.7764, 0.3872, 0.8582], ["O", 0.1009, 0.0068, 0.7686], ["O", 0.5023, 0.787, 0.7185], ["Ta", 0.9516, 0.9375, 0.8157], ["Ta", 0.4192, 0.2928, 0.0147], ["O", 0.6252, 0.9577, 0.4921], ["Zr", 0.1508, 0.526, 0.3643], ["O", 0.4564, 0.8676, 0.9842], ["O", 0.855, 0.0845, 0.8102], ["Zr", 0.818, 0.8851, 0.4629], ["O", 0.2728, 0.2577, 0.3997], ["O", 0.1174, 0.3605, 0.7505], ["O", 0.4044, 0.0414, 0.2644], ["O", 0.3545, 0.7942, 0.4056], ["O", 0.0422, 0.1359, 0.2367], ["Zr", 0.5136, 0.9815, 0.1377], ["O", 0.5482, 0.1487, 0.0406], ["O", 0.7883, 0.4783, 0.097], ["O", 0.9976, 0.8632, 0.426], ["O", 0.0885, 0.4152, 0.4942], ["O", 0.7754, 0.2356, 0.2725], ["Zr", 0.6988, 0.1041, 0.923], ["O", 0.1189, 0.6629, 0.0451], ["Zr", 0.4516, 0.6693, 0.2993], ["Ta", 0.5865, 0.8188, 0.8851], ["O", 0.1297, 0.6596, 0.4962], ["O", 0.6837, 0.9319, 0.0176], ["O", 0.3415, 0.3895, 0.6016], ["O", 0.7911, 0.8304, 0.825], ["O", 0.5513, 0.8088, 0.2204], ["O", 0.4017, 0.2305, 0.861], ["O", 0.3122, 0.4449, 0.9833], ["O", 0.3414, 0.5139, 0.3613], ["O", 0.8791, 0.5816, 0.8933], ["Zr", 0.6658, 0.5215, 0.9434], ["O", 0.5445, 0.6774, 0.5101], ["Ta", 0.31, 0.6116, 0.9788], ["Ta", 0.8742, 0.0962, 0.2193], ["Zr", 0.7405, 0.8018, 0.1638], ["O", 0.802, 0.7307, 0.5754], ["Zr", 0.8876, 0.1416, 0.6021], ["O", 0.8871, 0.3033, 0.6947], ["O", 0.0177, 0.5718, 0.7099], ["O", 0.1211, 0.6984, 0.2785], ["Zr", 0.7216, 0.5895, 0.4629], ["O", 0.062, 0.4572, 0.2219], ["O", 0.6667, 0.6524, 0.7899], ["Zr", 0.1973, 0.0254, 0.6118], ["O", 0.5892, 0.4476, 0.5509], ["O", 0.2821, 0.1742, 0.6694], ["O", 0.5601, 0.4015, 0.059], ["O", 0.2058, 0.002, 0.4252], ["O", 0.9028, 0.6995, 0.1399], ["O", 0.7935, 0.5163, 0.6525], ["Ta", 0.0501, 0.8042, 0.1283], ["O", 0.3091, 0.224, 0.1244], ["O", 0.1966, 0.8386, 0.599], ["Zr", 0.2347, 0.1273, 0.2788], ["O", 0.7583, 0.7462, 0.3485], ["O", 0.6379, 0.2143, 0.7678], ["O", 0.0124, 0.8945, 0.9795], ["O", 0.6761, 0.0179, 0.247], ["O", 0.5512, 0.2903, 0.3159], ["O", 0.0679, 0.1699, 0.5631], ["O", 0.1628, 0.9042, 0.2198]]}, "run_times": ["r²SCAN and HSE06 on the channel's crystal in our DFT code (8 atoms): 26 s on 16 vCPUs (Intel Xeon).", "melt, quench and vibrations of the glass with PET-MAD, 6 runs (96 atoms): 2,016 to 2,925 s each on 4 vCPUs (AMD EPYC).", "r²SCAN relaxation of the glass in our DFT code, 6 runs (96 atoms): 234 to 653 s each on 16 vCPUs (AMD EPYC, Intel Xeon).", "levels of the glass in our DFT code, once with HSE06 and twice with dielectric-dependent PBE0, 6 runs (96 atoms): 194 to 673 s each on 16 vCPUs (AMD EPYC, Intel Xeon).", "melt and quench of the insulator on the channel with PET-MAD, 10 runs (216 atoms): 495 to 1,370 s each on 16 vCPUs (AMD EPYC, Intel Xeon).", "r²SCAN relaxation of the stack in our DFT code, 10 runs (216 atoms): 96 to 228 s each on 16 vCPUs (AMD EPYC, Intel Xeon)."]}